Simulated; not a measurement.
{"formula": "Sr2Cu3O4Cl2", "space_group": "I4/mmm", "property": "surface energy and band edges", "of": {"face": "(1 0 3)", "terminations": ["Cu, with O2Cl at 0.83 Å beneath it as cut", "O2Cl, with Sr at 0.55 Å beneath it as cut"]}, "method": {"name": "r²SCAN on a slab, with HSE06 for the band edges that are marked so", "program": "dft", "known_error": "Magnets with a gap are untested, and on ten faces of other crystals ionisation energies were on average 0.8 eV too low in r²SCAN and 0.4 eV off in HSE06, and up to 1.7 and 1.1 too low."}, "notes": ["The slab was started in the crystal's magnetic order, and no other was tried at the face.", "The band edges given are the crystal's own.", "The surface stress is rough: in our test on one face of a metal, it went from 0.8 to 1.9 N/m with the mesh and the thickness.", "The moments are sizes, for each element's outermost atoms, however deep those lie. Each is within a sphere whose radius is about 0.4 of its atom's shortest bond, so a change in that bond at the face changes the value by that alone.", "The cut breaks 7.1 Sr–O (2.60 Å), 5.3 Cu–Cl (3.19 Å), 3.5 Cu–O (1.92 Å) and 3.5 Sr–Cl (3.07 Å) bonds per nm², for the two new faces together.", "The slab's two sides differ, so its energy and stress are their means, and any pair of numbers is in the order of the terminations.", "The slab's atoms weren't shaken in DFT, so any distortion that orders the orbitals at the face may have been missed. In our tests with a U on six faces whose ions have a choice of orbitals, shaking lowered two surface energies, by 12 and 23%.", "The slab is bare and stoichiometric. A learned potential (PET-OMat) chose its cut and starting positions, from which r²SCAN relaxed it, with its middle held. A reconstruction may have been missed.", "The remaining notes are on the crystal's structure and ground state.", "r²SCAN can choose the wrong magnetic order, or give one to a crystal that really has none."], "caution": "Some of these results are doubtful; see the notes after them.", "values": {"mean_surface_energy_J_per_m2": 0.7, "ionisation_energy_eV": [3.76, 4.68], "electron_affinity_eV": [3.57, 4.5], "ionisation_energy_hse06_eV": [5.2, 5.55], "electron_affinity_hse06_eV": [2.73, 3.08], "work_function_eV": [3.57, 4.5], "mean_tensile_surface_stress_averaged_over_directions_N_per_m": 0.3, "outer_atoms_move_out_from_slab_middle_A": [{"Cu": 0.19}, {"Cl": -0.05, "O": -0.3}], "moment_within_spheres_of_topmost_atoms_μB": [{"Cu": 0.04}, {"Cu": {"least": 0.06, "greatest": 0.48}}], "their_moment_within_spheres_in_the_crystal_μB": [{"Cu": 0.52}, {"Cu": 0.59}]}, "structure": {"cell": {"a": 5.442, "c": 12.76}, "sites": [["Sr", "4e", 0, 0, 0.3622], ["Cu", "2a", 0, 0, 0], ["Cu", "4c", 0, 0.5, 0], ["O", "8h", 0.2515, 0.2515, 0], ["Cl", "4d", 0, 0.5, 0.25]], "relaxed_in": "r²SCAN", "starting_structure": "a measured one from the Crystallography Open Database", "slab": {"atoms": 66, "thickness_A": 20.1, "surface_cell": {"a": 5.44, "b": 10.71, "gamma": 104.7}}}, "ground_state": {"method": "r²SCAN", "program": "dft", "energy_above_hull_meV_per_atom": 23, "magnetic_order": "ferrimagnetic", "kind_of_order_is_decided_in_this_method": false}, "notes_on_the_results": {"notes": ["The slab has next to no gap. That may be because its faces have states of their own or charge passes between them, but also because its d or f electrons have filled other orbitals than in the crystal, so all its values are doubtful.", "HSE06 was run on a mesh that is coarse for a slab with no gap, so its band edges are less sure.", "HSE06 changes the step in potential across the face by 0.4 eV, far more than usual, so its band edges are less sure.", "Another cut of this face gives 0.68 J/m².", "The remaining notes are on the crystal's structure and ground state.", "The magnetic order is undecided, since the lowest states are too close to rank with confidence.", "Without a U, the gap in r²SCAN of a compound with moments on an open d shell can be several times too narrow."]}, "run_times": {"this_property": ["The learned potential PET-OMat, first guess at the structure, which DFT may not use (11 atoms): 9 s on 4 vCPUs (AMD EPYC).", "The learned potential PET-OMat, screening and relaxations of candidate slabs, 3 runs (at most 96 atoms): from 96 s (1 face) to 4.7 min (12 faces) on 16 vCPUs (AMD EPYC), summing to 9.6 min.", "r²SCAN relaxation in a fixed cell, 10 runs (spin-polarised, cell with vacuum): from 25 s (22 atoms, 25 k-points, 4 steps) to 7.2 min (66 atoms, 28 k-points, 5 steps) on 16 vCPUs (AMD EPYC), summing to 33 min.", "r²SCAN single point, 18 runs (spin-polarised): from 22 s (22 atoms, 99 k-points) to 9.6 min (66 atoms, 60 k-points, cell with vacuum) on 16 vCPUs, summing to 64 min.", "r²SCAN single point, 4 runs (spin-polarised): from 27 s (11 atoms, 6×6×6 k-mesh) to 43 s (11 atoms, 176 k-points) on 4 vCPUs (AMD EPYC), summing to 2.6 min.", "r²SCAN single point with band energies, 3 runs (spin-polarised, cell with vacuum): from 75 s (33 atoms, 36 k-points, bands at 28 k-points) to 9.8 min (66 atoms, 60 k-points, bands at 18 k-points) on 16 vCPUs (AMD EPYC), summing to 19 min.", "r²SCAN single point with band energies, 2 runs (11 atoms, bands at 1 k-point, spin-polarised): 9 s (48 k-points) and 18 s (128 k-points) on 4 vCPUs (AMD EPYC).", "HSE06 single point with band energies (11 atoms, 48 k-points, bands at 1 k-point, spin-polarised): 23 s on 16 vCPUs (AMD EPYC).", "HSE06 single point, 4 runs (spin-polarised, cell with vacuum): from 58 s (22 atoms, 9 k-points) to 16 min (88 atoms, 4 k-points) on 16 vCPUs (AMD EPYC), summing to 28 min.", "Together these used 41 vCPU-hours.", "These runs were for 4 cuts of its faces together."]}}